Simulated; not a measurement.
{"formula": "Hf2NiPdSn2", "space_group": "Pm", "property": "Mössbauer parameters", "of": {"nucleus": "119Sn"}, "method": {"name": "r²SCAN", "program": "dft", "known_error": "In our tests its isomer shifts missed 27 measured ones by 0.12 mm/s on average, and its splittings were typically a quarter off, and too large for tin(II)."}, "notes": ["The parameters are for atoms at rest. Velocities are for the γ ray of 23.87 keV. The splitting has the sign of eQVzz, for the excited level's tabulated quadrupole moment Q of −132 mb (Stone, IAEA, INDC(NDS)-0833, 2021). A site's number counts its element's sites in the structure's order.", "The isomer shift is against CaSnO₃ or SnO₂, from the density at the nucleus by a straight line that is fitted to the measured shifts of 27 sites. How well it ranks similar crystals hasn't been tested.", "Spin–orbit coupling is left out, which can move the gradients at and beside Hf and Sn. In our tests it moved some heavy elements' by next to nothing, and Bi's in Bi₂Se₃ by over half.", "Where the asymmetry is near 1, the signs and Vzz's axis say little.", "The remaining notes are on the crystal's structure and ground state.", "In an intermetallic compound, boride, carbide or silicide of a transition metal, the gap in r²SCAN can be too wide as well as too narrow."], "structure": {"cell": {"a": 7.608, "b": 4.382, "c": 14.546, "beta": 99.85}, "sites": [["Hf", "1a", 0, 0, 0], ["Hf", "1a", 0.2426, 0, 0.7502], ["Hf", "1a", 0.4917, 0, 0.5021], ["Hf", "1a", 0.747, 0, 0.2444], ["Hf", "1b", 0.006, 0.5, 0.5039], ["Hf", "1b", 0.2469, 0.5, 0.2445], ["Hf", "1b", 0.5021, 0.5, 0.0035], ["Hf", "1b", 0.7597, 0.5, 0.7556], ["Ni", "1a", 0.1863, 0, 0.5651], ["Ni", "1a", 0.6878, 0, 0.0623], ["Ni", "1a", 0.9403, 0, 0.8155], ["Ni", "1b", 0.187, 0.5, 0.0616], ["Pd", "1a", 0.4339, 0, 0.31], ["Pd", "1b", 0.4375, 0.5, 0.8146], ["Pd", "1b", 0.6872, 0.5, 0.5658], ["Pd", "1b", 0.9368, 0.5, 0.3106], ["Sn", "1a", 0.1237, 0, 0.3796], ["Sn", "1a", 0.3716, 0, 0.1191], ["Sn", "1a", 0.6328, 0, 0.8787], ["Sn", "1a", 0.8809, 0, 0.6296], ["Sn", "1b", 0.1217, 0.5, 0.8787], ["Sn", "1b", 0.368, 0.5, 0.6256], ["Sn", "1b", 0.6248, 0.5, 0.3759], ["Sn", "1b", 0.8741, 0.5, 0.1196]], "relaxed_in": "r²SCAN", "starting_structure": "a calculated one from the Open Quantum Materials Database"}, "values": {"sites": {"Sn1": {"isomer_shift_mm_per_s": 1.48, "quadrupole_splitting_mm_per_s": -0.14, "Vzz_1e21_V_per_m2": 1.63, "asymmetry": 0.13, "Vzz_axis": "at 17° to its shortest bond (to Ni)"}, "Sn2": {"isomer_shift_mm_per_s": 1.46, "quadrupole_splitting_mm_per_s": -0.08, "Vzz_1e21_V_per_m2": 0.94, "asymmetry": 0.22, "Vzz_axis": "at 58° to its shortest bond (to Ni)"}, "Sn3": {"isomer_shift_mm_per_s": 1.47, "quadrupole_splitting_mm_per_s": -0.11, "Vzz_1e21_V_per_m2": 1.27, "asymmetry": 0.06, "Vzz_axis": "at 84° to its shortest bond (to Ni)"}, "Sn4": {"isomer_shift_mm_per_s": 1.47, "quadrupole_splitting_mm_per_s": -0.14, "Vzz_1e21_V_per_m2": 1.56, "asymmetry": 0.53, "Vzz_axis": "at 50° to its shortest bond (to Ni)"}, "Sn5": {"isomer_shift_mm_per_s": 1.46, "quadrupole_splitting_mm_per_s": -0.16, "Vzz_1e21_V_per_m2": 1.73, "asymmetry": 0.91, "Vzz_axis": "along b"}, "Sn6": {"isomer_shift_mm_per_s": 1.47, "quadrupole_splitting_mm_per_s": 0.16, "Vzz_1e21_V_per_m2": -1.93, "asymmetry": 0.02, "Vzz_axis": "at 86° to its shortest bond (to Ni)"}, "Sn7": {"isomer_shift_mm_per_s": 1.48, "quadrupole_splitting_mm_per_s": -0.09, "Vzz_1e21_V_per_m2": 1.01, "asymmetry": 0.33, "Vzz_axis": "at 75° to its shortest bond (to Pd)"}, "Sn8": {"isomer_shift_mm_per_s": 1.46, "quadrupole_splitting_mm_per_s": 0.05, "Vzz_1e21_V_per_m2": -0.61, "asymmetry": 0.24, "Vzz_axis": "at 34° to its shortest bond (to Ni)"}}, "mean_isomer_shift_mm_per_s": 1.47}, "ground_state": {"method": "r²SCAN", "program": "dft", "energy_above_hull_meV_per_atom": 12, "magnetic_order": "none"}, "notes_on_the_results": {"notes": ["By Löwdin's projections, Sn1's valence shell holds 1.32 s and 3.21 p electrons, of which the p orbital along the axis of Vzz holds 1.06 electrons, and the two across it 1.07 each on average; Sn5's valence shell holds 1.33 s and 3.24 p electrons, of which the p orbital along the axis of Vzz holds 1.07 electrons, and the two across it 1.08 each on average; Sn6's valence shell holds 1.33 s and 3.22 p electrons, of which the p orbital along the axis of Vzz holds 1.09 electrons, and the two across it 1.07 each on average. These counts move charge from anions to cations, so they compare only between sites with like neighbours, and to about 0.03 electron. In our tests an imbalance of under 0.2 electron followed the gradient poorly. In a few test crystals an s electron was worth about +3.6 mm/s of shift, and a p electron −0.4."]}, "run_times": {"this_property": ["r²SCAN single point with electric field gradients (24 atoms, 80 k-points): 90 s on 16 vCPUs (Intel Xeon).", "r²SCAN single point (24 atoms, 80 k-points): 83 s on 16 vCPUs (AMD EPYC).", "Together these used 46 vCPU-minutes."]}}